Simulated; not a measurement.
{"formula": "Bi2Te3", "space_group": "R-3m", "property": "a dopant's or impurity's charge states, levels and formation energy", "of": {"defect": "interstitial Zn"}, "series": ["Guests between the atoms in Bi2Te3 (R-3m)", "Zn between the atoms in different crystals"], "results": {"r²SCAN+rVV10": {"method": {"name": "r²SCAN+rVV10 supercell at one k-point, searched from several starting structures in PBEsol, corrected for its size, and set against HSE06's band edges, with the energies of the states that are stable or nearly so from a larger supercell of 95 atoms at four k-points", "program": "VASP 6.6.1 for the supercells and the alignment of the band edges, and our DFT code for the host's permittivities, gap in HSE06 and competing phases, with our own scripts for the search, the relaxations and the size correction", "known_error": "As it's run here, against 10 measured levels of interstitials (all in Si or Ge), this method was 0.08 eV off on average, or 7% of the gap (18% at worst), where guessing mid-gap is 27% off. Any that it didn't find in the gap (2) count as at its edge. That passed our mark. For impurities of all sorts it missed our pass mark in Ge, since it lacked over a fifth of the levels and it often mistook the change from one guest to another: 29 levels were 24% of the gap off on average, and mostly too high. The tests of the method as it's run here weren't blind: the calculation, and our rules for which values count, were refined after results on those cases had been seen, though nothing was fitted to them. Formation energies were checked only for 8 interstitial 3d metals in Si, and were 0.43 eV (16%) from measured ones on average, and mostly too low.", "formation_energies": "They are VASP's, all lowered by 0.04 eV, which is our DFT code's difference from it on single points at a charge of +2, each with its own elements. That is because VASP's PAW files here are lighter."}, "values": {"host_band_gap_in_HSE06_eV": 0.84, "stable_charges": [2, 1, 0], "further_charges_may_be_stable": true, "transition_levels": [{"charges": "+2/+1", "rests_on": "a hydrogen-like model with r²SCAN's band mass", "above_valence_band_eV": 0.84, "below_conduction_band_eV": 0.0, "kind": "shallow donor"}, {"charges": "+1/0", "rests_on": "a hydrogen-like model with r²SCAN's band mass", "above_valence_band_eV": 0.84, "below_conduction_band_eV": 0.0, "kind": "shallow donor"}], "formation_energy_with_fermi_level_at_valence_band_top_eV": {"+2": -0.2, "+1": 0.64, "0": 1.48}, "formation_energy_with_fermi_level_in_mid_gap_eV": 0.64, "growth_for_these_energies": {"favours_the_defect": "most", "chemical_potentials_from_elements_at_0_K_eV": {"Zn": -0.62}, "in_equilibrium_with": ["solid Bi₈Te₇ from the Materials Project", "solid ZnTe from the Materials Project"]}}, "bader_charges": {"method": "Bader's partition of r²SCAN+rVV10's density in our DFT code, on VASP's structures and spins, in units of e. They are usually much smaller than formal charges.", "by_the_cell's_charge": {"+2": {"guest": 0.56, "nearest_neighbours": [{"element": "Te", "count": 4, "mean_charge": -0.47, "in_the_perfect_crystal": -0.42}]}}}, "second_code": {"method": "Our DFT code repeated the stable states in r²SCAN+rVV10 as single points on VASP's structures and spins, with its own PAW files and its own energies of the elements. It then searched each for a lower electronic state, with the spin free and the atoms held. The structures, the band edges, any change in a larger supercell and any hydrogen-like estimate are taken from the first calculation, so those aren't checked.", "formation_energy_from_the_elements_in_mid_gap": {"VASP_eV": 0.06, "dft_eV": 0.02}, "search_by_charge": {"+2": "It found no state more than 0.05 eV lower."}}}, "HSE06": {"method": {"name": "HSE06 supercell at one k-point, with the atoms relaxed from where r²SCAN+rVV10 left them after a search in PBEsol, and corrected for its size, with r²SCAN+rVV10's changes of energy in a larger supercell of 95 atoms at four k-points", "program": "Our DFT code, after the semilocal runs in VASP 6.6.1, with our own scripts for the search, the relaxations and the size correction", "known_error": "As it's run here, against 9 measured levels of interstitials (all in Si or Ge), this method was 0.13 eV off on average, or 12% of the gap (28% at worst), where guessing mid-gap is 26% off. Any that it didn't find in the gap (2) count as at its edge. That missed our pass mark, since it lacked over a fifth of the levels. It gave no value for 1 more. For impurities of all sorts it missed our pass mark in Ge, since it lacked over a fifth of the levels and it often mistook the change from one guest to another: 30 levels were 24% of the gap off on average, and mostly too high. The tests of the method as it's run here weren't blind: the calculation, and our rules for which values count, were refined after results on those cases had been seen, though nothing was fitted to them."}, "values": {"host_band_gap_eV": 0.86, "stable_charges": [2, 1, 0], "further_charges_may_be_stable": true, "transition_levels": [{"charges": "+2/+1", "rests_on": "a hydrogen-like model with r²SCAN's band mass", "above_valence_band_eV": 0.86, "below_conduction_band_eV": 0.0, "kind": "shallow donor"}, {"charges": "+1/0", "rests_on": "a hydrogen-like model with r²SCAN's band mass", "above_valence_band_eV": 0.86, "below_conduction_band_eV": 0.0, "kind": "shallow donor"}]}}, "DD-RSH-CAM": {"method": {"name": "DD-RSH-CAM supercell at one k-point, with the atoms relaxed from where r²SCAN+rVV10 left them after a search in PBEsol, and corrected for its size, with r²SCAN+rVV10's changes of energy in a larger supercell of 95 atoms at four k-points", "program": "Our DFT code, after the semilocal runs in VASP 6.6.1, with our own scripts for the search, the relaxations and the size correction", "known_error": "As it's run here, against 9 measured levels of interstitials (all in Si or Ge), this method was 0.23 eV off on average, or 20% of the gap (54% at worst), and mostly too high, where guessing mid-gap is 26% off. Any that it didn't find in the gap (2) count as at its edge. That missed our pass mark, since it lacked over a fifth of the levels. It gave no value for 1 more. For impurities of all sorts it missed our pass mark in Ge, since it lacked over a fifth of the levels and it often mistook the change from one guest to another: 30 levels were 23% of the gap off on average, and mostly too high. The tests of the method as it's run here weren't blind: the calculation, and our rules for which values count, were refined after results on those cases had been seen, though nothing was fitted to them."}, "values": {"host_band_gap_eV": 0.7, "stable_charges": [2, 1, 0], "further_charges_may_be_stable": true, "transition_levels": [{"charges": "+2/+1", "rests_on": "a hydrogen-like model with r²SCAN's band mass", "above_valence_band_eV": 0.7, "below_conduction_band_eV": 0.0, "kind": "shallow donor"}, {"charges": "+1/0", "rests_on": "a hydrogen-like model with r²SCAN's band mass", "above_valence_band_eV": 0.7, "below_conduction_band_eV": 0.0, "kind": "shallow donor"}]}}}, "agreement": "The functionals r²SCAN+rVV10, HSE06 and DD-RSH-CAM agree that this defect can turn positive (a donor level), and that it is stable at a charge of +2, +1 and 0. A level counts here however deep it is, and needn't dope the crystal. Further charges may be stable in each. Of the levels that can be compared, (+2/+1) differs most: r²SCAN+rVV10, HSE06 and DD-RSH-CAM make it shallow by the same hydrogen-like model, and differ by under 1% of the gap. These results aren't independent: the hybrids start from r²SCAN+rVV10's structures and spins, or from each other's, and try no other charge, and r²SCAN+rVV10 takes HSE06's band edges.", "formation_energy_from_the_elements_in_mid_gap": {"about": "The guest comes from its element at 0 K, and any atom that it replaces returns to its own, so no compound limits their chemical potentials. The Fermi level is in the middle of HSE06's gap, and each method has its own lowest charge there. The elements have r²SCAN's structures and magnetic orders in each method, but for weak moments and moves worth under 0.05 eV, and any change that r²SCAN found in a larger supercell is added in each. Unless it's noted otherwise, the r²SCAN and rev-vdW-DF2 values are VASP's, shifted by our DFT code's difference from it on single points in r²SCAN. The HSE06 value comes from the same code and supercells as its levels, with no dispersion forces. The rev-vdW-DF2 value comes from single points in VASP on r²SCAN's structures and spins, at each charge within 0.5 eV of the lowest in r²SCAN. HSE06's and rev-vdW-DF2's formation energies haven't been checked against measurements.", "r²SCAN+rVV10": {"program": "VASP, shifted towards our DFT code", "charge": 2, "energy_eV": 0.02}, "HSE06": {"program": "our DFT code", "charge": 2, "energy_eV": -0.14, "by_charge_with_fermi_level_at_valence_band_top_eV": {"+2": -1.0}}, "rev-vdW-DF2": {"program": "VASP, shifted towards our DFT code", "charge": 2, "energy_eV": 0.16}, "agreement": {"on_the_sign": "they disagree", "spread_eV": 0.3, "spread_as_percent_of_the_mean_size": 281}}, "explaining_quantities": {"about": "These are for the first supercell, and the charges that came out stable, except those whose energy is only an estimate. Each functional relaxes from the last one's structure, and stops once it's predicted to gain under 8 meV more (16 in r²SCAN, after its first step), so distances may be a few hundredths of an Å off its own minimum, or still the last one's. One k-point can split bonds that should be equal, by as much as 6% for a soft centre in a narrow gap, and so a splitting of that size doesn't show a real distortion. A guest's move off its site may be false too. Orbitals are Kohn–Sham ones at the supercell's one k-point, which misses the band edges, and count from that functional's own valence-band top with no correction for the cell's charge, so they aren't transition levels. The nearest atoms needn't all be bonded.", "host_band_edges_on_r²SCAN+rVV10's_structure_with_the_mean_potentials_aligned": {"r²SCAN+rVV10": {"valence_band_top_eV": 0.0, "conduction_band_bottom_eV": 0.66}, "HSE06": {"valence_band_top_eV": -0.18, "conduction_band_bottom_eV": 0.66}}, "host_static_permittivity_in_r²SCAN_principal_values": [23.5, 102.9, 102.9], "r²SCAN+rVV10": {"moments_and_shares": "within VASP's atomic spheres", "by_charge": {"+2": {"nearest_atoms_Å": {"Te": [2.57, 2.64, 2.65, 2.66]}, "largest_move_of_a_host_atom_Å": 0.41, "the_cell's_moment_μB": 0, "highest_filled_orbital": {"eV": -0.32, "percent_on_the_guest": 0}, "lowest_empty_orbital": {"eV": 1.04, "percent_on_the_guest": 8}}}}, "HSE06": {"moments_and_shares": "Hirshfeld's and Voronoi's, in our DFT code", "by_charge": {"+2": {"nearest_atoms_Å": {"Te": [2.59, 2.64, 2.66, 2.67]}, "largest_move_of_a_host_atom_Å": 0.4, "the_cell's_moment_μB": 0, "highest_filled_orbital": {"eV": -0.31, "percent_on_the_guest": 0}, "lowest_empty_orbital": {"eV": 1.37, "percent_on_the_guest": 6}}}}, "DD-RSH-CAM": {"moments_and_shares": "Hirshfeld's and Voronoi's, in our DFT code", "by_charge": {"+2": {"nearest_atoms_Å": {"Te": [2.6, 2.66, 2.68, 2.69]}, "largest_move_of_a_host_atom_Å": 0.44, "the_cell's_moment_μB": 0, "highest_filled_orbital": {"eV": -0.34, "percent_on_the_guest": 0}, "lowest_empty_orbital": {"eV": 1.17, "percent_on_the_guest": 6}}}}}, "structure": {"host": {"relaxed_in": "r²SCAN+rVV10", "relaxed_by": "our DFT code", "cell": {"a": 4.395, "c": 31.38}, "sites": [["Bi", "6c", 0, 0, 0.3984], ["Te", "3a", 0, 0, 0], ["Te", "6c", 0, 0, 0.2137]], "starting_structure": "a measured one from the Crystallography Open Database"}, "defect_in_r²SCAN+rVV10": {"supercell_vectors_Å": [[-10.987, 3.806, 0.0], [-2.197, 6.344, -10.46], [-2.197, -8.881, -10.46]], "the_16_nearest_atoms_from_the_guest_by_charge_Å": {"+2": [["Te", 0.01, 0.04, 2.57], ["Te", -0.08, -2.55, -0.67], ["Te", 2.21, 1.25, -0.75], ["Te", -2.22, 1.28, -0.72], ["Bi", 2.16, -1.34, -2.5], ["Bi", -2.28, -1.24, -2.48], ["Bi", 0.02, 2.61, -2.52], ["Te", -0.01, 0.02, -4.51], ["Bi", -2.33, -1.32, 3.98], ["Bi", 2.34, -1.36, 3.98], ["Te", 2.21, -3.75, 2.14], ["Bi", 0.07, 2.76, 3.99], ["Te", -2.2, -3.75, 2.17], ["Te", -4.37, 0.06, 2.17], ["Te", -2.13, 3.87, 2.16], ["Te", 4.43, 0.04, 2.18]]}}}, "notes": {"on all the methods": ["Charges from +2 to 0 were calculated, in a supercell of 50 atoms whose images lie 11.6 Å apart. There, at one mean-value k-point, away from Γ, VASP relaxed 64 defect structures with PBEsol, and then, with r²SCAN+rVV10, the best at each charge that the defect held. A relaxation stops, often at its first step in the second functional, once it is predicted to gain under 4 meV more in the first or 8 meV in the second (16 after its first step), and that gain is counted. One that runs out of steps may have up to 50 meV left. The size correction (after Kumagai and Oba) uses a static permittivity of 23 to 103 by axis. Of the structures in PBEsol, 48 began from random places, at charges of +2 and +1. An earlier best structure at each such charge was also relaxed further in PBEsol, towards a tolerance of 0.2 meV. Where PBEsol left other forms near the best there, the lowest few were relaxed in r²SCAN+rVV10 too. Last, three in PBEsol began from the best structure of a nearby charge. That stage found no clearly lower state that is counted.", "No run was made at a negative charge, since the search stops where PBEsol shows no level of the defect's own for more electrons, so such a state isn't ruled out.", "Only its likeliest places and some random ones were calculated, so a lower one may have been missed.", "A guest that takes a host atom's site, and leaves that atom between the others, can count as this defect too, but the search often misses such forms. The values aren't compared with those of the two as separate defects, which may cost less.", "Only the nearest neighbours are listed, so longer bonds may be left out.", "Every value leaves out spin–orbit coupling, which in r²SCAN+rVV10 narrows the host's gap by 0.60 eV (88%).", "The host was relaxed with its symmetry kept. On a coarser k-mesh that both codes took, VASP's gap with the supercell's PAW files differs from our DFT code's in HSE06 by −0.060 eV (−7.1%), and in DD-RSH-CAM by −0.023 eV (−3.4%). The conduction-band bottom is set by our DFT code's gap, so depths below it from VASP's cells would change by as much against VASP's own.", "DD-RSH-CAM's share of exact exchange comes from the electronic permittivity in r²SCAN, and wasn't made self-consistent. Fitted to the screening in the random-phase approximation on r²SCAN's bands, its inverse range is 1.16 Å⁻¹.", "Spin–orbit coupling closes the host's gap in r²SCAN, or nearly does, and may invert its bands, so that gap's change may understate how far the edges move.", "The search can still miss a lower structure. In 91 settled defects of a random sample, twelve further random starting structures at each charge that they held lowered the least energy at some Fermi level by over 0.1 eV in 11, in r²SCAN's first supercell. The median of those falls was 0.4 eV (17% of the gap), and the largest 1.9 eV. Counting unstable charges too, 27 of 424 states fell by over 0.1 eV. This record's search had one more round than was tested there, and how often that still misses a structure wasn't measured.", "To scale any error here, 0.1 eV is 12% of this crystal's gap in HSE06. The tests and other runs of ours that the methods' notes cite mostly used earlier builds of the programs."], "on r²SCAN+rVV10": ["Aligned by the mean electrostatic potential, HSE06's valence-band top lies 0.18 eV below r²SCAN+rVV10's, and its conduction-band bottom level with r²SCAN+rVV10's, whose gap is 0.66 eV with the supercell's settings. Unless it is said below, a deep level stays put while those edges move, so its depth changes by that edge's shift.", "With r²SCAN+rVV10, VASP also relaxed the states that are stable or nearly so in a larger supercell, of 95 atoms whose images lie 15.2 Å apart, and corrected them likewise. That changed their energies by −0.01 eV at +2 and −0.18 eV at +1. In that cell they and the perfect crystal were last relaxed with four k-points in place of one, which by itself changed their energies by up to 0.01 eV, except that a state with a trapped or a widely spread carrier kept one, and takes that change from a state without it. The results include those changes, while the structures are the first cell's. Any other charge takes the change of the nearest one that was repeated. Counting from the valence-band top, the first cell alone gave (+2/+1) shallow, under 0.01 eV from the conduction-band bottom by a hydrogen-like model; (+1/0) shallow, under 0.01 eV from the conduction-band bottom by a hydrogen-like model.", "The level (+2/+1) is shallow: no deeper state of its electron was found by a search that began in PBEsol, and a hydrogen-like model with a calculated band mass of 0.18 free-electron masses binds it by under 0.01 eV. The level (+1/0) is shallow: no deeper state of its electron was found by a search that began in PBEsol, and a hydrogen-like model with a calculated band mass of 0.18 free-electron masses binds it by under 0.01 eV.", "At a charge of +2, it has 4 Te at 2.57 to 2.66 Å.", "At a charge of 0 it or the atoms near it can rearrange, but the best such structure that was found misses being stable by 0.34 eV where it comes nearest: it has 6 Te at 2.85 to 2.97 Å and 2 Bi at 3.42 Å.", "From its element at 0 K, whatever else that would form, it costs 0.62 eV less.", "With the Fermi level less than 0.10 eV above the valence-band top its energy is below zero, so it would form until it had pushed the Fermi level back.", "The chemical potentials rest on energies at 0 K in r²SCAN+rVV10, by our DFT code, of the elements, the host and any competing phases, each relaxed within its symmetry and searched for lower magnetic states in small cells. Those phases were picked from lists of known and predicted crystals by earlier calculations and learned potentials' estimates, so one may have been missed. Unmeasured cells that seem to be only the host with a little of the guest weren't counted.", "The potentials depend on a compound of which our lists have no measured structure. If it isn't really so stable, the defect would usually cost less."], "on HSE06": ["Our DFT code then relaxed the perfect cell and three of the defect's structures in HSE06, on the same lattice but without dispersion forces. The perfect cell's atoms moved by up to 0.03 Å, which gained 0.03 eV, and the defect's structures were given the same moves beforehand. The valence-band top and the gap of 0.86 eV are HSE06's by our DFT code for the crystal's own cell, whose atoms were relaxed likewise, but on a k-mesh and with its symmetry kept. That widened the gap by 0.02 eV.", "At each structure's end our DFT code searched for a lower electronic state, with the net spin free. The atoms were held in that search, so it can miss a state that is lower only once they have moved. For the states that count it found none more than 0.03 eV lower.", "With r²SCAN+rVV10, VASP also relaxed the states that are stable or nearly so in a larger supercell, of 95 atoms whose images lie 15.2 Å apart, and corrected them likewise. That changed their energies by −0.01 eV at +2 and −0.18 eV at +1. In that cell they and the perfect crystal were last relaxed with four k-points in place of one, which by itself changed their energies by up to 0.01 eV, except that a state with a trapped or a widely spread carrier kept one, and takes that change from a state without it. HSE06 wasn't run in that cell, and its energies at those charges are given the same changes. Any other charge takes the change of the nearest one that was repeated.", "As the Fermi level rises through the gap, the defect's charge goes from +2 to +1, then 0. (+2/+1) is shallow: no deeper state of its electron was found, and a hydrogen-like model with a calculated band mass of 0.18 free-electron masses binds it by under 0.01 eV. (+1/0) is shallow: no deeper state of its electron was found, and a hydrogen-like model with a calculated band mass of 0.18 free-electron masses binds it by under 0.01 eV. No negative state was found to be stable in the gap.", "Counting from the valence-band top, the study from r²SCAN+rVV10's energies, in HSE06's gap of 0.84 eV on r²SCAN's structure, has (+2/+1) shallow, under 0.01 eV from the conduction-band bottom by a hydrogen-like model; (+1/0) shallow, under 0.01 eV from the conduction-band bottom by a hydrogen-like model.", "At a charge of +2, it has 4 Te at 2.59 to 2.67 Å.", "At a charge of 0 it can rearrange, but the best such structure that was found misses being stable by 0.42 eV where it comes nearest: it has 6 Te at 2.86 to 2.99 Å and 2 Bi at 3.43 Å.", "The defect's own relaxation in HSE06 gained 0.01 eV at +2, 0.01 eV at +1 and 0.00 eV at 0.", "A shallow level's depth isn't the hybrid's own, since the model takes the mass and permittivity that the study in r²SCAN used."], "on DD-RSH-CAM": ["Our DFT code then relaxed the perfect cell and three of the defect's structures in DD-RSH-CAM, on the same lattice but without dispersion forces. The perfect cell's atoms hardly moved. The valence-band top and the gap of 0.70 eV are DD-RSH-CAM's by our DFT code for the crystal's own cell, whose atoms were relaxed likewise, but on a k-mesh and with its symmetry kept. That hardly changed the gap. DD-RSH-CAM's share of exact exchange falls from 100% at short range to 4% at long range, which is the inverse of the crystal's electronic permittivity, and is half way between at 0.4 Å.", "At each structure's end our DFT code searched for a lower electronic state, with the net spin free. The atoms were held in that search, so it can miss a state that is lower only once they have moved. For the states that count it found none more than 0.03 eV lower.", "With r²SCAN+rVV10, VASP also relaxed the states that are stable or nearly so in a larger supercell, of 95 atoms whose images lie 15.2 Å apart, and corrected them likewise. That changed their energies by −0.01 eV at +2 and −0.18 eV at +1. In that cell they and the perfect crystal were last relaxed with four k-points in place of one, which by itself changed their energies by up to 0.01 eV, except that a state with a trapped or a widely spread carrier kept one, and takes that change from a state without it. DD-RSH-CAM wasn't run in that cell, and its energies at those charges are given the same changes. Any other charge takes the change of the nearest one that was repeated.", "As the Fermi level rises through the gap, the defect's charge goes from +2 to +1, then 0. (+2/+1) is shallow: no deeper state of its electron was found, and a hydrogen-like model with a calculated band mass of 0.18 free-electron masses binds it by under 0.01 eV. (+1/0) is shallow: no deeper state of its electron was found, and a hydrogen-like model with a calculated band mass of 0.18 free-electron masses binds it by under 0.01 eV. No negative state was found to be stable in the gap.", "Counting from the valence-band top, the study from r²SCAN+rVV10's energies, in HSE06's gap of 0.8 eV, has (+2/+1) shallow, under 0.01 eV from the conduction-band bottom by a hydrogen-like model; (+1/0) shallow, under 0.01 eV from the conduction-band bottom by a hydrogen-like model.", "At a charge of +2, it has 4 Te at 2.60 to 2.69 Å.", "At a charge of 0 it can rearrange, but the best such structure that was found misses being stable by 0.33 eV where it comes nearest: it has 6 Te at 2.86 to 2.97 Å and 2 Bi at 3.43 Å.", "The defect's own relaxation in DD-RSH-CAM gained 0.02 eV at +2, 0.02 eV at +1 and 0.01 eV at 0.", "A shallow level's depth isn't the hybrid's own, since the model takes the mass and permittivity that the study in r²SCAN used."]}, "run_times": ["HSE06 single point, with a search for lower states, in our DFT code (50 atoms): 705 s on 8 vCPUs (Intel Xeon).", "HSE06 relaxation, with a search for lower states, in our DFT code, 4 runs (50 to 51 atoms): 351 to 1,652 s each on 8 vCPUs (Intel Xeon).", "HSE06 band edges of the host in our DFT code, 2 runs (5 atoms): 8 to 13 s each on 16 vCPUs (AMD EPYC, Intel Xeon).", "HSE06 relaxation of the host's own cell in our DFT code (5 atoms): 56 s on 8 vCPUs (Intel Xeon).", "DD-RSH-CAM single point, with a search for lower states, in our DFT code (50 atoms): 543 s on 8 vCPUs (Intel Xeon).", "DD-RSH-CAM relaxation, with a search for lower states, in our DFT code, 4 runs (50 to 51 atoms): 245 to 923 s each on 8 vCPUs (AMD EPYC, Intel Xeon).", "DD-RSH-CAM band edges of the host in our DFT code (5 atoms): 8 s on 16 vCPUs (AMD EPYC).", "DD-RSH-CAM relaxation of the host's own cell in our DFT code (5 atoms): 15 s on 8 vCPUs (AMD EPYC).", "HSE06 single point of a reference in our DFT code (2 atoms): 15 s on 8 vCPUs (AMD EPYC).", "r²SCAN+rVV10 single point, with a search for lower states, in our DFT code, 2 runs (50 to 51 atoms): 66 to 213 s each on 8 vCPUs (AMD EPYC, Intel Xeon).", "r²SCAN+rVV10 single point of a reference in our DFT code (2 atoms): 6 s on 8 vCPUs (AMD EPYC)."]}